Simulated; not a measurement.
{"formula": "La12Ni6Al", "space_group": "Im-3", "property": "optical response and colour of a metal", "method": {"name": "r²SCAN", "program": "dft", "known_error": "In our tests on 21 metals, its reflectance near 633 nm missed the measured one by 4 percentage points in the median, but by 19 to 28 in copper, TiN and AuAl₂, and in an earlier test by 38 in VN."}, "notes": ["The spectrum is that of independent particles, without local fields or spin–orbit coupling. The free electrons' damping isn't calculated, but taken as 0.1 eV. The transitions between bands are smeared by 0.1 eV, and their lifetimes, which would smooth peaks and dips, are left out.", "A reflectance is a flat surface's at normal incidence, and the colour is that of its mirror reflection in daylight. They and ε are means over polarisations. The film is free-standing and has that mean ε, and the sunlight is AM1.5G. The sphere is far smaller than the wavelength, and a value for a range is a mean over photon energy.", "r²SCAN misplaces the f levels of La, so the transitions from or to them are unreliable.", "The lowest plasmon is taken as the first energy at which ε₁ rises through zero with an ε₂ under 2, or under 5 if that zero is sharp. The strongest peak of energy loss can lie far higher. Over 8 eV ε₁ often grazes zero, so the plasmon can be many eV wide, and another zero could have counted. Its energy hasn't been tested against measurement."], "structure": {"cell": {"a": 10.18}, "sites": [["La", "24g", 0, 0.1808, 0.31], ["Ni", "12e", 0.126, 0, 0.5], ["Al", "2a", 0, 0, 0]], "relaxed_in": "r²SCAN", "starting_structure": "a calculated one from the Alexandria database"}, "values": {"unscreened_plasma_energy_of_free_electrons_eV": 2.14, "lowest_plasmon_eV": 10.83, "interband_onset_eV": null, "reflectance_percent": {"450 nm": 53, "550 nm": 57, "633 nm": 60, "650 nm": 61}, "permittivity_at_633_nm": {"ε1": -6.7, "ε2": 17}, "interband_ε2": {"0.5 eV": 79, "0.75 eV": 63, "1 eV": 54, "1.25 eV": 38, "1.5 eV": 27, "2 eV": 17, "3 eV": 12, "5 eV": 5.8}, "plasmonic_quality_−ε1/ε2_at_633_nm": 0.38, "colour_CIELAB": {"L*": 80, "a*": 0, "b*": 4, "C*": 4}, "sunlight_absorbed_by_an_opaque_piece_percent": 37, "daylight_through_a_10_nm_film_percent": 26, "absorption_of_a_small_sphere_in_water_um2_per_um3": {"400 to 700 nm": 18, "700 to 1350 nm": 4.4}, "mean_interband_ε2_from_800_to_2500_nm": 51}, "ground_state": {"method": "r²SCAN", "program": "dft", "energy_above_hull_meV_per_atom": 5, "magnetic_order": "none"}, "notes_on_the_results": {"notes": ["With the transitions between bands, the lowest plasmon lies at 10.83 eV, where the mean ε₁ rises through zero and ε₂, with the free electrons' part, is 0.71.", "The mean ε₂ of the transitions between bands is already over 1 at 0.3 eV, the lowest energy that is looked at, so no onset is given. A clear window, in which it stays under 1 just above the plasmon, is looked for only where the plasmon lies under 5 eV.", "The absorption of a small sphere of it in water has no strong, clear peak between 0.5 and 5 eV, but rises to 92 μm² per μm³ by 5 eV. The sphere's plasmon needs ε₁ near −3.5 and a small ε₂."]}, "run_times": {"this_property": ["r²SCAN single point with independent-particle optics (19 atoms, 5×5×5 k-mesh, 441 bands, k·p interpolation between the k-points): 5.7 min on 4 vCPUs (AMD EPYC)."]}}